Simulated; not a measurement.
{"formula": "Rh3Ga", "space_group": "Imm2", "property": "orbital make-up of the electronic states", "method": {"name": "r²SCAN, with Löwdin's projections of the states", "program": "our DFT code", "known_error": "In our tests on 61 crystals, our DFT code and VASP agreed within 0.05 eV on a centre and 1 point on a share nine times in ten, but another choice of orbitals often changes a share by 10 to 60% of itself, and typically moves a centre by 0.1 eV, or by 0.3 for an early metal's d and 0.7 for a metal's p."}, "notes": ["Our DFT code projects the states on free atoms' orbitals, made orthogonal by Löwdin's method, and our own script averages over energy, so counts and shares are approximate.", "A shell's centre is the mean energy of the middle 80% of its filled states, over all its element's atoms, and its marks are the means around their 10% and 90% points. Its count includes its share of the bonds, so a formally empty shell has one too.", "Energies are from the Fermi level, and states are counted down to −12 eV, or −17 for Ga 4s and Ga 4p. A shell may have gaps between its marks, so its centre is a mean and needn't be a level. Weight in a distant band can pull a mark far out, and the centre too.", "Densities of states are of both spins, and are converged to about 5%, except beside narrow peaks and in dips. Those at the Fermi level are averaged over about 0.1 eV, so beside a steep edge they take in its tail.", "The rest of the states lies in shells that aren't named, such as most elements' outer s, or in no orbital, as between the atoms. Most metals' empty p shells aren't projected on, so their neighbours' counts and shares take in part of that weight."], "structure": {"cell": {"a": 2.754, "b": 8.584, "c": 4.655}, "sites": [["Rh", "2a", 0, 0, 0], ["Rh", "4d", 0, 0.244, 0.3436], ["Ga", "2b", 0, 0.5, 0.0067]], "relaxed_in": "r²SCAN", "starting_structure": "a calculated one from the Alexandria database"}, "values": {"filled_shells": {"Rh 4d": {"electrons_per_atom": 8.2, "centre_eV": -2.95, "lower_mark_eV": -5.3, "upper_mark_eV": -0.8}, "Ga 4s": {"electrons_per_atom": 1.1, "centre_eV": -7.68, "lower_mark_eV": -9.6, "upper_mark_eV": -2.5}, "Ga 4p": {"electrons_per_atom": 2.1, "centre_eV": -4.3, "lower_mark_eV": -7.4, "upper_mark_eV": -1.4}}, "states_at_the_fermi_level_per_eV_per_atom": 0.97, "mean_states_per_eV_per_atom_in_ranges_from_the_fermi_level": {"−1.5 to 0 eV": 1.08, "−0.3 to 0 eV": 0.81, "0 to 0.3 eV": 1.04, "0 to 1.5 eV": 0.7}, "shares_at_the_fermi_level_percent": {"Rh 4d": 89, "Ga 4p": 4, "Ga 4s": 3, "the rest": 4}, "states_at_the_fermi_level_per_eV_per_atom_of_its_element": {"Rh 4d": 1.15, "Ga 4s": 0.12, "Ga 4p": 0.17}}, "ground_state": {"method": "r²SCAN", "program": "our DFT code", "energy_above_hull_meV_per_atom": 68, "magnetic_order": "none"}, "notes_on_the_results": {"notes": ["Within 1.5 eV of the Fermi level the density of states, per eV and atom and averaged over about 0.1 eV, is highest (1.63) at −1.10 eV. Within 1.5 eV of the Fermi level it is lowest (0.31) at the upper end of that range.", "The remaining notes are on the crystal's structure and ground state.", "Another structure of this formula, one from the Materials Project in space group I4/mmm, lies 53 meV per atom below the crystal."]}, "run_times": {"this_property": ["Our DFT code, r²SCAN single point with density of states (4 atoms, 13×13×13 k-mesh, 25×25×25 k-mesh for the density of states): 20 s on 16 vCPUs (AMD EPYC)."]}}